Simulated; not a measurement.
{"formula": "Y3AuAl2", "space_group": "P4/mmm", "property": "relaxed structure and formation energy", "method": {"name": "r²SCAN", "program": "dft", "known_error": "On alloys and other crystals with few anions or none in our tests, it missed measured formation enthalpies by 0.05 eV per atom and volumes by 1.5% on average. Its competing phases and elements may have used any of our builds. Put on one zero, their energies agreed within 0.13 meV per atom in nine of ten, but about one magnetic run in fifty ended in another state."}, "notes": ["A learned potential took the relaxation's first steps, and DFT finished it. No distortion of lower symmetry was looked for, except any that an order of spins or orbitals brings, so the crystal may be unstable against one.", "The values with spin–orbit coupling rest on a further run, with no atom moved. All the others leave it out.", "The hull is built from a list of measured and predicted phases of these elements, in the same method. Most of those were relaxed by a learned potential and then loosely by DFT, which in a few left the potential's cell as it was.", "In our tests the cohesive energies of 22 transition metals missed by 0.4 eV per atom on average, and a compound carries its elements' errors in proportion.", "The states at the Fermi level are averaged over about 0.1 eV.", "A label such as Y1 counts that element's sites, in the structure's order.", "The formation energy is relative to hcp Y (ferromagnetic in r²SCAN, unlike the real metal; the moments lower that metal by about 40 meV per Y atom), fcc Au and fcc Al.", "Our list of phases has no other structure of this formula, so none was compared."], "values": {"formation_energy_eV_per_atom": -0.582, "energy_above_hull_meV_per_atom": 63, "cohesive_energy_eV_per_atom": 4.41, "band_gap_eV": 0.0, "states_at_fermi_level_per_eV_per_atom": 0.61, "unenhanced_sommerfeld_coefficient_mJ_per_K2_per_mol_of_atoms": 1.43, "density_g_per_cm3": 6.1, "volume_Å3_per_atom": 23.49, "magnetic_order": "none", "formation_energy_with_spin_orbit_eV_per_atom": -0.59, "band_gap_with_spin_orbit_eV": 0.0, "states_at_fermi_level_with_spin_orbit_per_eV_per_atom": 0.61, "dimensions_of_bonding": 3, "is_polar": false, "nearest_neighbours_Å": {"Y–Au": 3.09, "Y–Al": 3.15}, "neighbours": {"Y1": "8 Al at 3.15 Å and 4 Y at 3.53 Å", "Y2": "4 Au at 3.09 Å, 4 Al at 3.15 Å and 5 Y (4 at 3.53 and 1 at 3.65 Å)", "Au": "8 Y at 3.09 Å and 4 Au at 3.53 Å", "Al": "8 Y at 3.15 Å"}, "shortest_distances_of_other_pairs_Å": {"Al–Al": 3.53, "Au–Al": 3.74}, "lowest_mixture_of_other_formulas": [{"formula": "YAl2", "space_group": "Fd-3m", "share_of_atoms": 0.5, "formation_energy_eV_per_atom": -0.581, "structure_is_from": "the Materials Project"}, {"formula": "Y2Au", "space_group": "Pnma", "share_of_atoms": 0.5, "formation_energy_eV_per_atom": -0.709, "structure_is_from": "the Materials Project"}], "energy_above_that_mixture_meV_per_atom": 63}, "structure": {"cell": {"a": 3.526, "c": 11.338}, "sites": [["Y", "1a", 0, 0, 0], ["Y", "2g", 0, 0, 0.3392], ["Au", "1d", 0.5, 0.5, 0.5], ["Al", "2h", 0.5, 0.5, 0.17]], "relaxed_in": "r²SCAN", "before_relaxation": {"source": "a calculated one from the Alexandria database", "space_group": "P4/mmm", "cell": {"a": 3.608, "c": 10.873}, "sites": [["Y", "1a", 0, 0, 0], ["Y", "2g", 0, 0, 0.3355], ["Au", "1d", 0.5, 0.5, 0.5], ["Al", "2h", 0.5, 0.5, 0.166]]}}, "notes_on_the_results": {"notes": ["No lower state came from starting with parallel or opposed spins. The first, coarse run had moments, which died in the relaxation."]}, "run_times": {"relaxation_and_ground_state": ["The learned potential PET-MAD, first guess at the structure, which DFT may not use (6 atoms): 11 s on 4 vCPUs (AMD EPYC).", "r²SCAN single point, 12 runs: from 5 s (6 atoms, 256 k-points, light settings) to 35 s (12 atoms, 128 k-points, spin-polarised, light settings) on 4 vCPUs, summing to 3.0 min.", "r²SCAN relaxation, 2 runs (6 atoms, 256 k-points, spin-polarised, 10 steps): 17 to 18 s each on 16 vCPUs (AMD EPYC).", "r²SCAN single point with band energies (6 atoms, 324 k-points, bands at 156 k-points): 15 s on 4 vCPUs (AMD EPYC).", "r²SCAN single point with density of states (6 atoms, 128 k-points, 1,024-point k-mesh for the density of states): 10 s on 4 vCPUs (Intel Xeon).", "r²SCAN+SOC single point with density of states (6 atoms, 128 k-points, 1,024-point k-mesh for the density of states): 10 s on 16 vCPUs (AMD EPYC).", "Together these used 27 vCPU-minutes."]}}